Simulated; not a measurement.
{"formula": "NdMnGeH", "space_group": "P4/nmm", "property": "optical response and colour of a metal", "method": {"name": "r²SCAN", "program": "our DFT code", "known_error": "In our tests on 21 metals, its reflectance near 633 nm missed the measured one by 4 percentage points in the median, but by 19 to 28 in copper, TiN and AuAl₂, and in an earlier test by 38 in VN."}, "notes": ["The spectrum is that of independent particles, without local fields or spin–orbit coupling. The free electrons' damping isn't calculated, but taken as 0.1 eV. The transitions between bands are smeared by 0.1 eV, and their lifetimes, which would smooth peaks and dips, are left out.", "A reflectance is a flat surface's at normal incidence, and the colour is that of its mirror reflection in daylight. They and ε are means over polarisations. The film is free-standing and has that mean ε, and the sunlight is AM1.5G. The sphere is far smaller than the wavelength, and a value for a range is a mean over photon energy.", "These are the figures of the magnetic order that is given, and can change much with that order. The plasma energy and colour can be far off if the moments are false. The 4f electrons of Nd are held in the core, so every transition from or to them is missing.", "The remaining notes are on the crystal's structure and ground state.", "Nd is calculated as trivalent, with its 4f electrons held in the core, so their moment and levels are left out. Its PAW file is pslibrary's, regenerated with an added f projector that was set by agreement with VASP.", "r²SCAN can give a metal moments that are too large, or that the real one lacks, and can choose the wrong order."], "caution": "Some of these results are doubtful; see the notes after them.", "values": {"unscreened_plasma_energy_of_free_electrons_eV": null, "polarisation_of_plasmon_and_onset": "none, as they are those of the mean ε", "lowest_plasmon_eV": null, "interband_onset_eV": null, "reflectance_percent": {"450 nm": 48, "550 nm": 49, "633 nm": 46, "650 nm": 46}, "permittivity_at_633_nm": {"ε1": 9.4, "ε2": 18}, "interband_ε2": {"0.5 eV": 15, "0.75 eV": 15, "1 eV": 14, "1.25 eV": 24, "1.5 eV": 24, "2 eV": 18, "3 eV": 11, "5 eV": 8.7}, "colour_CIELAB": {"L*": 75, "a*": -2, "b*": 1, "C*": 3}, "sunlight_absorbed_by_an_opaque_piece_percent": 52, "daylight_through_a_10_nm_film_percent": 24, "width_of_hyperbolic_range_eV": 0.0, "absorption_of_a_small_sphere_in_water_um2_per_um3": {"400 to 700 nm": 14, "700 to 1350 nm": 3.6}, "mean_interband_ε2_from_800_to_2500_nm": 18}, "structure": {"origin_choice": 2, "cell": {"a": 4.101, "c": 7.944}, "sites": [["Nd", "2c", 0.25, 0.25, 0.3443], ["Mn", "2a", 0.75, 0.25, 0], ["Ge", "2c", 0.25, 0.25, 0.8065], ["H", "2b", 0.75, 0.25, 0.5]], "relaxed_in": "r²SCAN", "starting_structure": "a calculated one from the Open Quantum Materials Database"}, "ground_state": {"method": "r²SCAN", "program": "our DFT code", "energy_above_hull_meV_per_atom": 0, "magnetic_order_without_4f_moments": "antiferromagnetic"}, "notes_on_the_results": {"notes": ["In this method it is a semimetal, whose few free carriers depend on how the Fermi level is smeared. Their plasma energy comes out about 0.2 eV, which is too rough to count as a value, and the plasmon gets none either.", "Up to 8 eV, the mean ε₂ of the transitions between bands has a local peak of 27 at 1.4 eV. It is already over 1 at 0.3 eV, the lowest energy that is looked at, so no onset is given.", "At 633 nm, depending on the polarisation, it reflects 45% across c and 50% along c, a contrast of 5 points.", "The absorption of a small sphere of it in water has no strong, clear peak between 0.5 and 5 eV, but rises to 56 μm² per μm³ by 5 eV. The sphere's plasmon needs ε₁ near −3.5 and a small ε₂.", "From 4.01 eV to 4.88 eV, ε₁ is negative for one polarisation and positive for another, and that is the widest of several such stretches. But to count as hyperbolic it has to be larger in size than ε₂ in both, and no such range is 0.05 eV wide. Within that stretch it comes nearest at 4.31 eV, where ε is 1.3 + 11i across c and −1.2 + 10i along c.", "The remaining notes are on the crystal's structure and ground state.", "The ground state's bands, in r²SCAN, touch or overlap only slightly, and that functional can close a real gap."]}, "run_times": {"this_property": ["Our DFT code, r²SCAN single point with independent-particle optics (8 atoms, 294 k-points, 61 empty bands, spin-polarised): 50 min on 4 vCPUs (AMD EPYC)."]}}